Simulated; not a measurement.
{"title": "Selective deposition: a molecule's loss from a full layer of Hthd [2,2,6,6-tetramethyl-3,5-heptanedione (enol)] on amorphous Si₃N₄ with 4.3 NH₂ and 4.3 NH per nm², by H₂ [hydrogen]", "notation": "A star marks what is bound to the surface. Where an atom or a bond is called the face's, it may be the layer's.", "scope": "Only a few sorts of loss were searched, and “the by-product” is whatever leaves the layer. No other isomer of what leaves was searched.", "series": [{"series": "Selective deposition: a molecule's loss from a layer of Hthd [2,2,6,6-tetramethyl-3,5-heptanedione (enol)] on each surface, by H₂ [hydrogen]", "what_changes": "the surface"}, {"series": "Selective deposition: a molecule's loss from a layer of each inhibitor on amorphous Si₃N₄ with 4.3 NH₂ and 4.3 NH per nm², by H₂ [hydrogen]", "what_changes": "the inhibitor"}, {"series": "Selective deposition: a molecule's loss from a layer of Hthd [2,2,6,6-tetramethyl-3,5-heptanedione (enol)] on amorphous Si₃N₄ with 4.3 NH₂ and 4.3 NH per nm², by each co-reactant", "what_changes": "the co-reactant"}], "method": {"slab": "The slab was cut from a glass that learned NEP potentials quenched from the melt, and that r²SCAN+rVV10 relaxed to zero stress. Its lower part is held, and the cut bonds there are capped with H. The learned PET-MAD-S 1.6 annealed both the glass and the slab's top, and r²SCAN+rVV10 then chose among several forms. It carries a layer of C₁₁H₁₉O₂ from Hthd, held by O–Si bonds, in place of some of the face's NH₂ (Hthd + NH₂* → C₁₁H₁₉O₂* + NH₃), with 2 in the cell, or 1.7 per nm². Learned potentials proposed that packing, and it's full by our own criterion. For each sort of loss up to three molecules were tried, from the half that the potential finds better held (or the nearest pairs, for a disulfide), and the easiest is given. A weaker one may go sooner, and the last ones later. For this record DFT relaxed all but the 39 held atoms of the slab's 163 (Si₃₁C₂₂H₆₂N₄₄O₄), in a periodic cell of 10.73 by 10.87 Å at 87° (1.16 nm²) that is 30 Å high.", "dft": "Plane-wave PAW DFT, with a cutoff of 540 eV (around which the plane waves fade out), the Γ point alone, Gaussian smearing of 0.01 eV and a dipole correction. Each gas is one molecule in a box, at the same cutoff. Structures were converged on r²SCAN+rVV10's own forces, to 0.03 eV/Å unless a doubt says otherwise, by our optimiser, in which a learned potential only chooses the next point. Each energy is then a single point with a search for lower electronic states, magnetic ones included. The values in HSE06-D3(BJ), optB88-vdW, rev-vdW-DF2 and ωB97M-V are such single points on r²SCAN+rVV10's structures, and not those methods' own minima or saddles.", "search_for_poses": "The bound state is the lowest unreacted one that the searches for reactions met, so only places near the reacting sites were tried.", "search_for_reactions": "The sorts of reaction were chosen by rule, from the molecule's groups and the face's sites. Each was searched with the potential PET-MAD (PET-MAD-S 1.6, learned from r²SCAN without spin), with D3(BJ) added, from many docked starts at a few sites of each kind, by climbing from half-made bonds and by driving them. DFT followed the likeliest paths of the likeliest sorts, going by their tops and by how firmly their products are held. A product is its own path's, and a lower one may lie at another site. A saddle has a negative curvature in DFT, and was followed down on both sides. No barrier was searched for between the gas, the bound state and a path's own start. A lower path, or another reaction altogether, may exist.", "warnings": "The optimiser's points go through the program's interface for dynamics, which can warn of a trajectory's energy whenever the search jumps to an unrelated structure. A real change of electronic state at a given structure shows against its single point, and is then listed as a doubt.", "states": "All of these are r²SCAN+rVV10's, unless a key names another method. An atom's number is its place in the cell, and a bonded neighbour is any atom within about 1.3 times the sum of the covalent radii, which at a saddle can be a mere contact. Energies count from the surface before the step, with any arriving gas far away. An imaginary wavenumber is from DFT's curvature along a direction that the optimiser's model gave, so its size is a lower limit. A slab's gap and edges are those of the whole thin slab at its k-points, surface states and underside included, so they aren't the material's own. Where a molecule has no bound empty level, its LUMO is a state of its box. The dipole is the whole cell's, and is positive where its positive end is on top. Lists of vibrations hold the other atoms still, and so can give a smaller imaginary one. Positions are those of the molecule and the atoms that hold it, with the vacuum along +z."}, "known_errors": ["This method's transition states missed our check against measurements: r²SCAN+rVV10 put 18 of 19, mostly of small molecules on silicon and metals, lower against the gas than experiments do, and was off by 0.38 eV on average (76% of their mean size, or 3.7 decades in a rate at 250 °C), and rev-vdW-DF2 by 0.30 eV (59%). A second check judged r²SCAN+rVV10's mean errors by pass marks that we fixed beforehand. Its measurements are mostly of small molecules, and its desorptions mostly of weakly bound ones, near 200 K. The 55 free-energy barriers to desorption from metals were 22% off, mostly too high, which passes, but is no better than guessing one value for all (rev-vdW-DF2 was 30% off, mostly too low, and misses). Without Au and Ag r²SCAN+rVV10's error is 32%, which would miss. The 31 on bare oxides and graphite were 18% off, which passes (rev-vdW-DF2 was 29% off, and misses). The 20 prefactors of desorption were 1.5 decades off, mostly too high, which only just passes, but is no better than guessing one value for all. The 16 free-energy barriers to a first reaction on metals were 26% off, mostly too low, which misses (rev-vdW-DF2 was 26% off, mostly too low, and misses). The 14 free-energy barriers to a layer's decomposition on metals were 51% off, mostly too high, which misses, and is no better than guessing one value for all (rev-vdW-DF2 was 50% off, and misses). The worst was four times too high, in a perfect layer that left its fragments no free site, and 3 more layers gave no value. The 10 chances that a precursor reacts at a collision were 4.2 decades off, too high in 8, which misses, and is no better than guessing one value for all (rev-vdW-DF2 was 4.0 decades off, too high in 8, and misses). About half of those references are our estimates from the dose that saturates a face, whereas the calculation is for its best site. The 12 chances that H₂ or CH₄ reacts at a collision with a metal were 1.6 decades off, too high in 12, which passes (rev-vdW-DF2 was 1.0 decades off, too high in 10, and passes). The 43 full layers' densities were 27% off, which misses. On metals the outcome was right for 42 of 43 molecules that react on heating, and 18 of 27 that leave whole, which misses. Another 5 of its slowest cases hadn't ended. No rate was checked for a precursor of Mo, Ru or Hf, on a native oxide, or for any precursor on a layer.", "Outside the rates, energies are electronic ones, extrapolated to no smearing, with no zero-point, thermal or entropy terms and no spin–orbit coupling. They hold for this slab and coverage, and the slab's size wasn't varied for this case.", "The layer is one small, perfect patch, and its neighbours' rearranging adds noise to every energy. A molecule beside a gap, a step or an earlier loss may go much sooner. One that has made further bonds to the face or to its neighbours, which this layer leaves out, may go much later.", "These are calculated steps on ideal slabs, and no forecast of whether or where a film grows, even where the methods agree. A rule that we built on such steps called 22 of 50 published cases of selective deposition rightly (44%), where always saying “no selectivity” gets 25.", "The Si₃N₄ slab isn't in its lowest form. The values here count from the slab as it was prepared, unless they say otherwise."], "doubts": ["This is one patch of 1.2 nm² of one glass, whose sites differ from each other and from other patches'. Its top has tetrahedra that share an edge, which may be unusually reactive."], "reactions": [{"sort": "the group's replacement by the co-reactant", "equation": "C₁₁H₁₉O₂* + H₂ → Hthd + H*", "reacting_bonds": {"where_the_path's_search_began": "at a Si atom bonded to three N and one O, for the first molecule that was tried", "bonds_to_form": ["H165–O105", "H164–Si71"], "bonds_to_break": ["H164–H165", "O108–Si71"]}, "outcome": "One saddle was found on the path.", "doubts": ["Some of these results are doubtful; see the notes after them."], "values": [{"quantity": "energy of the highest saddle, from the reactants apart", "eV": {"r²SCAN+rVV10": 1.84, "HSE06-D3(BJ)": 1.84, "optB88-vdW": 1.86, "rev-vdW-DF2": 1.79, "ωB97M-V": 2.01}, "agreement": "The slab's 5 methods with dispersion agree on the sign, and span 0.22 eV, or 12% of r²SCAN+rVV10's value."}, {"quantity": "largest rise to a saddle on the path itself", "definition": "The energy of the saddle less that of the path's start. That minimum lies above the reactants apart, so the rise from the gas is larger.", "eV": {"r²SCAN+rVV10": 1.72, "HSE06-D3(BJ)": 1.72, "optB88-vdW": 1.75, "rev-vdW-DF2": 1.66, "ωB97M-V": 1.91}, "agreement": "The slab's 5 methods with dispersion span 0.25 eV, or 15% of r²SCAN+rVV10's value."}, {"quantity": "reaction energy with all the products on the surface, from the reactants apart", "eV": {"r²SCAN+rVV10": 0.33, "HSE06-D3(BJ)": 0.26, "optB88-vdW": 0.36, "rev-vdW-DF2": 0.28, "ωB97M-V": 0.46}, "agreement": "The slab's 5 methods with dispersion agree on the sign, and span 0.20 eV, or 61% of r²SCAN+rVV10's value."}, {"quantity": "reaction energy with the by-product in the gas, from the reactants apart", "eV": {"r²SCAN+rVV10": 1.1, "HSE06-D3(BJ)": 1.09, "optB88-vdW": 1.49, "rev-vdW-DF2": 0.99, "ωB97M-V": 1.37}, "agreement": "The slab's 5 methods with dispersion agree on the sign, and span 0.50 eV, or 45% of r²SCAN+rVV10's value."}, {"quantity": "desorption energy of the by-product, which includes the surface's relaxation afterwards, with no barrier searched for", "eV": {"r²SCAN+rVV10": 0.78, "HSE06-D3(BJ)": 0.83, "optB88-vdW": 1.12, "rev-vdW-DF2": 0.72, "ωB97M-V": 0.91}, "agreement": "The slab's 5 methods with dispersion agree on the sign, and span 0.40 eV, or 51% of r²SCAN+rVV10's value."}], "states": [{"state": "the path's start", "is": "a minimum", "energy_eV": 0.12, "lengths_Å": {"H165–O105": 2.93, "H164–Si71": 5.33, "H164–H165": 0.74, "O108–Si71": 1.67}, "bonded_neighbours_Å": {"Si71": "O108 1.67, N66 1.74, N70 1.76, N58 1.78", "O105": "C104 1.23", "O108": "C107 1.33, Si71 1.67", "H164": "H165 0.74", "H165": "H164 0.74"}, "bader_charges_e": {"Si71": 3.21, "O105": -1.21, "O108": -1.44, "H164": 0.03, "H165": -0.03, "sum over the atoms from the gas": 0.0}, "gap_eV": {"r²SCAN+rVV10": 2.53, "HSE06-D3(BJ)": 3.58}, "dipole_e_Å": 0.59}, {"state": "the saddle", "is": "a saddle", "energy_eV": 1.84, "lengths_Å": {"H165–O105": 1.03, "H164–Si71": 1.5, "H164–H165": 1.19, "O108–Si71": 2.15}, "angles_deg": {"H164–H165–O105": 157, "H165–H164–Si71": 124, "O108–Si71–H164": 72}, "imaginary_wavenumber_per_cm": 112, "bonded_neighbours_Å": {"Si71": "H164 1.50, N66 1.78, N70 1.79, N58 1.86, O108 2.15", "O105": "H165 1.03, C104 1.31", "O108": "C107 1.25, Si71 2.15", "H164": "Si71 1.50", "H165": "O105 1.03"}, "bader_charges_e": {"Si71": 3.09, "O105": -1.2, "O108": -1.28, "H164": -0.67, "H165": 0.58}, "gap_eV": {"r²SCAN+rVV10": 1.74, "HSE06-D3(BJ)": 2.73}, "dipole_e_Å": 0.86}, {"state": "the path's end", "is": "a minimum", "energy_eV": 0.33, "lengths_Å": {"H165–O105": 1.04, "H164–Si71": 1.46, "H164–H165": 2.15, "O108–Si71": 3.71}, "bonded_neighbours_Å": {"Si71": "H164 1.46, N66 1.75, N70 1.78, N58 1.81", "O105": "H165 1.04, C104 1.31", "O108": "C107 1.26", "H164": "Si71 1.46", "H165": "O105 1.04"}, "bader_charges_e": {"Si71": 3.08, "O105": -1.21, "O108": -1.2, "H164": -0.7, "H165": 0.64}, "gap_eV": {"r²SCAN+rVV10": 2.34, "HSE06-D3(BJ)": 3.36}, "dipole_e_Å": 0.69}, {"state": "the surface after the step", "is": "a minimum", "lengths_Å": {"H164–Si71": 1.48}, "bonded_neighbours_Å": {"Si71": "H164 1.48, N66 1.75, N70 1.77, N58 1.81", "H164": "Si71 1.48"}, "bader_charges_e": {"Si71": 3.08, "H164": -0.71}, "gap_eV": {"r²SCAN+rVV10": 2.51, "HSE06-D3(BJ)": 3.56}, "band_edges_from_the_vacuum_eV": {"r²SCAN+rVV10": {"highest_filled": -4.49, "lowest_empty": -1.98}, "HSE06-D3(BJ)": {"highest_filled": -5.1, "lowest_empty": -1.54}}, "dipole_e_Å": 0.49}, {"state": "the leaving gas", "is": "a molecule of C₁₁H₂₀O₂", "lengths_Å": {"H165–O105": 1.03}, "bonded_neighbours_Å": {"O105": "H165 1.03, C104 1.32", "O108": "C107 1.25", "H165": "O105 1.03"}, "bader_charges_e": {"O105": -1.2, "O108": -1.2, "H165": 0.65}, "homo_lumo_gap_eV": {"r²SCAN+rVV10": 4.04, "HSE06-D3(BJ)": 4.93}}], "vibrations_at_its_top": {"method": "r²SCAN+rVV10, harmonic, with imaginary wavenumbers written as negative", "moving_atoms": "C11H22O2Si", "zero_point_energy_less_the_reactants_eV": 0.25, "wavenumbers_per_cm": [3452, 3229, 3111, 3102, 3100, 3099, 3096, 3096, 3092, 3092, 3089, 3084, 3082, 3079, 3021, 3015, 3014, 3010, 3007, 3003, 2618, 2072, 1608, 1547, 1512, 1511, 1497, 1496, 1489, 1486, 1483, 1479, 1477, 1473, 1465, 1463, 1446, 1412, 1410, 1380, 1379, 1377, 1373, 1361, 1291, 1267, 1255, 1243, 1228, 1211, 1209, 1190, 1157, 1120, 1049, 1043, 1036, 1033, 1023, 965, 958, 956, 949, 943, 935, 932, 892, 877, 834, 824, 778, 755, 732, 707, 590, 565, 512, 485, 472, 467, 408, 393, 390, 377, 358, 338, 332, 329, 324, 304, 291, 287, 265, 255, 242, 223, 203, 141, 131, 118, 92, 73, 65, 59, 50, 45, 26, -142]}, "positions_Å": {"the saddle": "N58 -0.31 1.42 12.19; N66 2.15 2.65 12.63; N70 2.41 -0.02 13.33; Si71 1.19 1.29 13.28; C100 -2.71 -0.94 16.95; C101 -1.92 0.19 17.63; C102 -1.33 -0.30 18.94; C103 -2.86 1.38 17.91; C104 -0.86 0.67 16.65; O105 -1.37 0.92 15.47; C106 0.46 0.86 16.98; C107 1.46 1.65 16.31; O108 1.36 2.23 15.21; C109 2.82 1.79 17.03; C110 3.62 2.90 16.36; C111 3.54 0.45 16.82; C112 2.69 2.10 18.53; H113 -3.28 -0.57 16.10; H114 -3.41 -1.38 17.67; H115 -2.05 -1.73 16.59; H116 -2.14 -0.65 19.59; H117 -0.80 0.49 19.48; H118 -0.64 -1.14 18.79; H119 -2.34 2.19 18.42; H120 -3.68 1.04 18.55; H121 -3.29 1.76 16.98; H122 0.75 0.51 17.96; H123 3.16 3.88 16.54; H124 4.63 2.93 16.77; H125 3.66 2.75 15.28; H126 4.55 0.51 17.24; H127 3.01 -0.37 17.32; H128 3.61 0.21 15.76; H129 3.68 2.28 18.94; H130 2.25 1.28 19.09; H131 2.09 3.00 18.70; H164 0.37 0.49 14.25; H165 -0.61 0.89 14.78", "the surface after the step": "N58 -0.25 1.35 12.24; N66 2.23 2.71 12.59; N70 2.34 0.00 13.32; Si71 1.27 1.41 13.23; H164 0.82 1.72 14.60"}, "notes_on_the_results": {"doubts": ["In the saddle the molecule comes within 2.9 Å of its periodic image, so the values are those of a crowded layer."]}}], "rates": {"about": "Rates are by transition-state theory, from each named method's energies on r²SCAN+rVV10's structures, with a value for each temperature. The spread is the range of the methods' logarithms. rev-vdW-DF2 and optB88-vdW are close kin, so their agreement shows little. Gases are ideal, with their translation, rigid rotation, symmetry number and spin. Calculated vibrations are r²SCAN+rVV10's harmonic ones, of the whole molecule and of the surface's light atoms that it engages. A small imaginary one counts as real, and any under 50 cm⁻¹ is raised to that. Every site is taken to cover 0.2 nm², to match the calculated one, to ignore its neighbours and to trap each molecule that strikes it while it's empty. Desorption follows from that by detailed balance. “At once” marks a constant over kT/h, about 10¹³ s⁻¹, where this theory fails and no spread is given. A reaction's rate is how fast an unreacted site is converted for good, if that were its only reaction. A layer's group that leaves as a molecule counts as lost only once it's in the gas. The rate includes the wait for a molecule, so it can't exceed the collisions, and methods that all reach that limit may still differ on the barrier. Tunnelling, other conformers and a weakly bound molecule's free gliding are left out, so the spread isn't the whole error. These are single steps on an ideal face, and not rates of growth.", "celsius": [150, 250, 350, 450], "gas_pressure_Pa": 10, "log10_collisions_with_a_site_per_second": [5.3, 5.2, 5.2, 5.1], "reactions": [{"equation": "C₁₁H₁₉O₂* + H₂ → Hthd + H*", "vibrations": "calculated", "log10_reverse_rate_constant_per_second": {"r²SCAN+rVV10": [-5.8, -2.3, 0.0, 1.7], "rev-vdW-DF2": [-5.8, -2.3, 0.0, 1.7], "optB88-vdW": [-5.6, -2.2, 0.2, 1.9], "HSE06-D3(BJ)": [-6.5, -2.9, -0.5, 1.3], "ωB97M-V": [-6.3, -2.7, -0.3, 1.5], "spread": [0.9, 0.7, 0.7, 0.6]}, "desorption_of_its_by_product": {"log10_prefactor_per_second_at_250_C": 18.3, "arrhenius_activation_energy_eV_at_250_C": {"r²SCAN+rVV10": 0.68, "rev-vdW-DF2": 0.62, "optB88-vdW": 1.02, "HSE06-D3(BJ)": 0.74, "ωB97M-V": 0.82}, "log10_rate_constant_per_second": {"r²SCAN+rVV10": [10.2, 11.7, 12.8, "at once"], "rev-vdW-DF2": [10.9, 12.3, "at once", "at once"], "optB88-vdW": [6.1, 8.4, 10.0, 11.1], "HSE06-D3(BJ)": [9.5, 11.2, 12.3, 13.1], "ωB97M-V": [8.5, 10.4, 11.7, 12.6], "spread": [4.8, 3.9, null, null]}}, "log10_chance_that_a_colliding_molecule_reacts_before_it_leaves": {"r²SCAN+rVV10": [-27.0, -22.4, -19.3, -17.0], "rev-vdW-DF2": [-26.4, -21.9, -18.9, -16.7], "optB88-vdW": [-27.2, -22.6, -19.4, -17.2], "HSE06-D3(BJ)": [-26.9, -22.3, -19.2, -17.0], "ωB97M-V": [-29.0, -24.0, -20.6, -18.2], "spread": [2.6, 2.1, 1.7, 1.5]}, "log10_rate_per_site_per_second": {"r²SCAN+rVV10": [-21.7, -17.2, -14.1, -11.9], "rev-vdW-DF2": [-21.1, -16.7, -13.7, -11.5], "optB88-vdW": [-22.0, -17.4, -14.3, -12.0], "HSE06-D3(BJ)": [-21.7, -17.1, -14.0, -11.8], "ωB97M-V": [-23.7, -18.8, -15.5, -13.1], "spread": [2.6, 2.1, 1.8, 1.6]}}]}, "notes_on_the_results": {"doubts": ["No bound state of the whole molecule was found."]}, "run_times": ["r²SCAN+rVV10 relaxation, with the learned potential PET-MAD choosing the steps, 5 runs (132 to 165 atoms): 40 to 140 s each on 16 vCPUs (AMD EPYC, Intel Xeon).", "r²SCAN+rVV10 single point, with a search for lower electronic states, 8 runs (132 to 165 atoms): 56 to 191 s each on 16 vCPUs (AMD EPYC, Intel Xeon).", "r²SCAN+rVV10 relaxation of a molecule in the DFT code, with the learned potential PET-MAD choosing the steps (2 atoms): 13 s on 8 vCPUs (AMD EPYC).", "r²SCAN+rVV10 single point of a molecule in the DFT code, with a search for lower electronic states (2 atoms): 18 s on 8 vCPUs (AMD EPYC).", "search for the step's paths with the learned potential PET-MAD and D3(BJ) (165 atoms): 5,122 s on 32 vCPUs (AMD EPYC).", "r²SCAN+rVV10 search for saddles and their ends in the DFT code, with the learned potential PET-MAD choosing the steps (165 atoms): 1,164 s on 16 vCPUs (Intel Xeon).", "r²SCAN+rVV10 relaxation of a molecule in the DFT code, with the learned potential PET-MAD choosing the steps (33 atoms): 50 s on 16 vCPUs (AMD EPYC).", "r²SCAN+rVV10 single point of a molecule in the DFT code, with a search for lower electronic states (33 atoms): 32 s on 16 vCPUs (AMD EPYC).", "anneals by molecular dynamics, and relaxations with a learned potential, and not DFT (132 atoms): 14 s on one shared H100.", "rev-vdW-DF2 single point of a molecule in the DFT code, with a search for lower electronic states (2 atoms): 10 s on 8 vCPUs (AMD EPYC).", "optB88-vdW single point of a molecule in the DFT code, with a search for lower electronic states (2 atoms): 10 s on 8 vCPUs (AMD EPYC).", "HSE06-D3(BJ) single point of a molecule in the DFT code, with a search for lower electronic states (2 atoms): 9 s on 8 vCPUs (AMD EPYC).", "ωB97M-V single point of a molecule in the DFT code, with a search for lower electronic states (2 atoms): 25 s on 8 vCPUs (AMD EPYC).", "rev-vdW-DF2 single point of a molecule in the DFT code, with a search for lower electronic states (33 atoms): 74 s on 16 vCPUs (Intel Xeon).", "optB88-vdW single point of a molecule in the DFT code, with a search for lower electronic states (33 atoms): 50 s on 16 vCPUs (Intel Xeon).", "HSE06-D3(BJ) single point of a molecule in the DFT code, with a search for lower electronic states (33 atoms): 52 s on 16 vCPUs (Intel Xeon).", "ωB97M-V single point of a molecule in the DFT code, with a search for lower electronic states (33 atoms): 141 s on 16 vCPUs (AMD EPYC).", "rev-vdW-DF2 single point, with a search for lower electronic states (163 atoms): 87 s on 16 vCPUs (Intel Xeon).", "optB88-vdW single point, with a search for lower electronic states (163 atoms): 110 s on 16 vCPUs (Intel Xeon).", "HSE06-D3(BJ) single point, with a search for lower electronic states (163 atoms): 305 s on 16 vCPUs (Intel Xeon).", "ωB97M-V single point, with a search for lower electronic states (163 atoms): 2,076 s on 16 vCPUs (Intel Xeon).", "rev-vdW-DF2 single points on 4 structures in the DFT code, with a search for lower electronic states (165 atoms): 251 s on 16 vCPUs (AMD EPYC).", "optB88-vdW single points on 4 structures in the DFT code, with a search for lower electronic states (165 atoms): 355 s on 16 vCPUs (AMD EPYC).", "HSE06-D3(BJ) single points on 4 structures in the DFT code, with a search for lower electronic states (165 atoms): 761 s on 16 vCPUs (Intel Xeon).", "ωB97M-V single points on 4 structures in the DFT code, with a search for lower electronic states (165 atoms): 4,392 s on 16 vCPUs (Intel Xeon).", "r²SCAN+rVV10 force constants by finite differences in the DFT code, 14 runs (33 to 165 atoms): 185 to 2,005 s each on 16 vCPUs (AMD EPYC, Intel Xeon).", "r²SCAN+rVV10 force constants by finite differences in the DFT code (2 atoms): 25 s on 8 vCPUs (AMD EPYC)."]}